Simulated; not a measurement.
{"formula": "Sc2MgZr", "space_group": "P4mm", "property": "plasma frequency and Fermi velocity", "method": {"name": "r²SCAN", "program": "The DFT code and BoltzTraP2 26.3.1", "known_error": "In our tests on 28 metals, its plasma frequencies missed the measured ones by 13% in the median and were mostly too high, most of all in the magnets Fe and FeSn, at 1.7 and 2.6 times the measured."}, "notes": ["BoltzTraP2 interpolated the bands from 304 irreducible k-points. The sums over the Fermi surface are at 300 K, without spin–orbit coupling. The plasma frequency is Drude's, unscreened. All electrons are taken to have one mean free path λ, which isn't calculated. Correlations that make electrons heavier are left out.", "These are the figures of the magnetic order that is given, and can change much with that order.", "The remaining notes are on the crystal's structure and ground state.", "r²SCAN can give a metal moments that are too large, or that the real one lacks, and can choose the wrong order."], "structure": {"cell": {"a": 3.284, "c": 8.82}, "sites": [["Sc", "1a", 0, 0, 0], ["Sc", "1b", 0.5, 0.5, 0.26], ["Mg", "1a", 0, 0, 0.5113], ["Zr", "1b", 0.5, 0.5, 0.7598]], "relaxed_in": "r²SCAN", "starting_structure": "a calculated one from the Alexandria database"}, "values": {"plasma_frequency_eV": 1.95, "rms_fermi_velocity_1e5_m_per_s": 2.74, "resistivity_times_mean_free_path_1e-16_ohm_m2": 38.1, "lowest_plasma_frequency_eV": 0.36, "highest_plasma_frequency_eV": 2.38, "resistivity_times_mean_free_path_along_best_axis_1e-16_ohm_m2": 25.7, "resistivity_times_mean_free_path_along_worst_axis_1e-16_ohm_m2": 945}, "ground_state": {"method": "r²SCAN", "program": "dft", "energy_above_hull_meV_per_atom": 51, "magnetic_order": "antiferromagnetic"}, "notes_on_the_results": {"notes": ["The plasma frequency is 2.38 eV in the ab plane and 0.36 along c, with a root mean square of 1.95. On their own k-mesh, these sums have 0.46 states per eV and atom at the Fermi level.", "The resistivity times λ is 25.7 × 10⁻¹⁶ Ω m² in the ab plane and 945 along c, with a harmonic mean of 38.1.", "The remaining notes are on the crystal's structure and ground state.", "The crystal lies 51 meV per atom above another structure of this formula, one from OQMD in space group P4/mmm."]}, "run_times": {"this_property": ["r²SCAN single point with band energies, 5 runs (8 atoms, 1,156 k-points, spin-polarised): from 16 s (bands at 56 k-points) to 76 s (bands at 304 k-points) on 16 vCPUs, summing to 3.4 min.", "BoltzTraP2, band interpolation and Boltzmann transport, 3 runs (8 atoms, 16 bands): from 3 s (56 irreducible k-points) to 4 s (304 irreducible k-points) on 4 vCPUs (AMD EPYC), summing to 10 s.", "Together these used 56 vCPU-minutes."]}}